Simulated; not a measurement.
{"formula": "Ca2TiIr4Ge3", "space_group": "P-4m2", "property": "electric field gradients and quadrupole couplings", "method": {"name": "r²SCAN", "program": "dft", "known_error": "These runs use's own PAW data, which differ from the ground state's."}, "notes": ["The gradients are for atoms at rest. Vzz is the tensor's principal value of largest size. A coupling is the size of eQVzz/h, for the isotope's tabulated quadrupole moment Q (Stone, IAEA, INDC(NDS)-0833, 2021). A site's number counts its element's sites in the structure's order.", "Spin–orbit coupling is left out, which can move the gradients at and beside Ir. In our tests it moved some heavy elements' by next to nothing, and Bi's in Bi₂Se₃ by over half."], "caution": "Some of these results are doubtful; see the notes after them.", "structure": {"cell": {"a": 4.108, "c": 10.707}, "sites": [["Ca", "2g", 0, 0.5, 0.2612], ["Ti", "1a", 0, 0, 0], ["Ir", "1c", 0.5, 0.5, 0.5], ["Ir", "1d", 0, 0, 0.5], ["Ir", "2g", 0, 0.5, 0.8621], ["Ge", "1b", 0.5, 0.5, 0], ["Ge", "2g", 0, 0.5, 0.6274]], "relaxed_in": "r²SCAN", "starting_structure": "a calculated one from the Alexandria database"}, "values": {"sites": {"Ca": {"Vzz_1e21_V_per_m2": 0.51, "asymmetry": 0.52, "isotope": "43Ca", "quadrupole_coupling_size_MHz": 0.502, "highest_NQR_line_MHz": 0.105}, "Ti": {"Vzz_1e21_V_per_m2": -0.04}, "Ir1": {"Vzz_1e21_V_per_m2": 20.7, "asymmetry": 0.0, "Vzz_axis": "along c", "isotope": "191Ir", "quadrupole_coupling_size_MHz": 408, "highest_NQR_line_MHz": 204}, "Ir2": {"Vzz_1e21_V_per_m2": 17.8, "asymmetry": 0.0, "Vzz_axis": "along c", "isotope": "191Ir", "quadrupole_coupling_size_MHz": 351, "highest_NQR_line_MHz": 175}, "Ir3": {"Vzz_1e21_V_per_m2": 27.3, "asymmetry": 0.82, "Vzz_axis": "at right angles to c", "isotope": "191Ir", "quadrupole_coupling_size_MHz": 538, "highest_NQR_line_MHz": 298}, "Ge1": {"Vzz_1e21_V_per_m2": -0.94, "asymmetry": 0.0, "isotope": "73Ge", "quadrupole_coupling_size_MHz": 4.47, "highest_NQR_line_MHz": 0.744}, "Ge2": {"Vzz_1e21_V_per_m2": -5.02, "asymmetry": 0.05, "isotope": "73Ge", "quadrupole_coupling_size_MHz": 23.8, "highest_NQR_line_MHz": 3.97}}}, "ground_state": {"method": "r²SCAN", "program": "dft", "energy_above_hull_meV_per_atom": 8, "magnetic_order": "none"}, "notes_on_the_results": {"notes": ["By Löwdin's projections in the DFT code, Ir1's d orbitals hold 8.12 electrons, and dxy + dx²−y² − (dxz + dyz)/2 − dz² is −0.19, with z along the axis of Vzz; Ir2's d orbitals hold 8.12 electrons, and dxy + dx²−y² − (dxz + dyz)/2 − dz² is −0.19, with z along the axis of Vzz; Ir3's d orbitals hold 8.15 electrons, and dxy + dx²−y² − (dxz + dyz)/2 − dz² is −0.05, with z along the axis of Vzz. These counts move charge from anions to cations, so they compare only between sites with like neighbours, and to about 0.03 electron. A positive imbalance makes Vzz more positive, but uneven p orbitals, which aren't counted, often outweigh it.", "The gradient at Ir1, Ir2 and Ir3 is less sure than the known error says.", "At Ca, Ti, Ge1 and Ge2, a coarser mesh of k-points may change the gradient by up to a quarter, or by 0.04 × 10²¹ V/m² where it is small.", "At Ti the asymmetry comes out as 0.00, and 49Ti's coupling and highest NQR line as 0.211 and 0.045 MHz. Only Vzz is given as a value, and it shows only that the gradient is near zero, since in a metal so small a one may be mostly the k-mesh's noise.", "Where the asymmetry is near 1, Vzz's sign and axis say little."]}, "run_times": {"this_property": ["r²SCAN single point with electric field gradients (10 atoms, 2,250 k-points): 76 s on 4 vCPUs (Intel Xeon).", "r²SCAN single point with electric field gradients on a coarser k-mesh as a check (10 atoms, 968 k-points): 76 s on 4 vCPUs (Intel Xeon).", "r²SCAN single point (10 atoms, 486 k-points): 42 s on 4 vCPUs (AMD EPYC).", "Together these used 13 vCPU-minutes."]}}